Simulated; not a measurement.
{"formula": "(C4H4N2)(C4H4O4)", "space_group": "P-1", "property": "relaxed structure and formation energy", "method": {"name": "r²SCAN+rVV10", "program": "dft", "known_error": "On molecular and organic crystals with hydrogen in our tests, none with a Hubbard U, it put 14 formation energies 0.1 eV per atom below their measured enthalpies, and made volumes 5% too small, on average. Its competing phases and elements may have used any of our builds. Put on one zero, their energies agreed within 0.13 meV per atom in nine of ten, but about one magnetic run in fifty ended in another state."}, "notes": ["The hull is built from a list of measured and predicted phases of these elements, in the same method. Most of those were relaxed by a learned potential and then loosely by DFT, which in a few left the potential's cell as it was.", "The formation energy leaves out zero-point energy, which matters with so much hydrogen.", "The cohesive energy is relative to free atoms, and not to free molecules.", "An organic compound can lie far above the hull and still keep, since its bonds change only over high barriers.", "A label such as C1 counts that element's sites, in the structure's order.", "The formation energy is relative to graphite, H₂ molecules, O₂ molecules and N₂ molecules.", "Our list of phases has no other structure of this formula, so none was compared.", "In a crystal of molecules, the gap in r²SCAN+rVV10 was typically 35 to 45% narrower than by G₀W₀ in our tests."], "values": {"formation_energy_eV_per_atom": -0.373, "energy_above_hull_meV_per_atom": 248, "cohesive_energy_eV_per_atom": 4.98, "band_gap_eV": 3.19, "gap_is_direct": false, "least_direct_gap_eV": 3.23, "density_g_per_cm3": 1.62, "volume_Å3_per_atom": 9.16, "magnetic_order": "none", "dimensions_of_bonding": 0, "is_polar": false, "nearest_neighbours_Å": {"H–O": 1.03, "C–H": 1.08, "C–O": 1.22, "C–N": 1.33}, "neighbours": {"C1": "1 H at 1.09 Å and 2 C at 1.33 and 1.48 Å (C–C–C 121°)", "C2 and C3": "1 H at 1.08 Å, 1 N at 1.33 Å and 1 C at 1.39 Å (N–C–C 121°)", "C4": "2 O at 1.22 and 1.32 Å (124° apart) and 1 C at 1.48 Å", "H1, H2 and H3": "1 C at 1.08 to 1.09 Å", "H4": "1 O at 1.03 Å, facing 1 N at 1.63 Å (O–H···N 178°)", "O1": "1 H at 1.03 Å and 1 C at 1.32 Å", "O2": "1 C at 1.22 Å", "N": "2 C at 1.33 Å (118° apart)"}, "lowest_mixture_of_other_formulas": [{"formula": "NH4HCO3", "space_group": "Pccn", "share_of_atoms": 0.455, "formation_energy_eV_per_atom": -0.965, "structure_is_from": "the Materials Project"}, {"formula": "C", "share_of_atoms": 0.295}, {"formula": "NH4CH2O2N", "space_group": "Ibam", "share_of_atoms": 0.25, "formation_energy_eV_per_atom": -0.731, "structure_is_from": "the Materials Project"}], "energy_above_that_mixture_meV_per_atom": 248}, "measured": ["Measured at 120 K: a = 5.101 Å, b = 6.117 Å, c = 6.989 Å, α = 85.40°, β = 82.20° and γ = 85.18° (Arhangelskis et al., CrystEngComm, 2012; COD 7208188). The relaxed volume is 6.2% smaller. In the measured cell, the relaxed fractional coordinates put every atom but H within 0.04 Å of its measured place, and every H within 0.18 Å. A measured place of H is often rough, above all where it was found with X-rays, which hardly see H and put it too near the atom that it is bonded to.", "Measured: volume 9.76 Å³/atom (120 K, diffraction)."], "structure": {"cell": {"a": 5.031, "b": 6.093, "c": 6.654, "alpha": 85.35, "beta": 83.62, "gamma": 85.47}, "sites": [["C", "2i", 0.0281, 0.1051, 0.4803], ["C", "2i", 0.1066, 0.6954, 0.9892], ["C", "2i", 0.1328, 0.3422, 0.8922], ["C", "2i", 0.2805, 0.1636, 0.3587], ["H", "2i", 0.1087, 0.7614, 0.4636], ["H", "2i", 0.1984, 0.8515, 0.9805], ["H", "2i", 0.2445, 0.2147, 0.8069], ["H", "2i", 0.4961, 0.4074, 0.2703], ["O", "2i", 0.3233, 0.3745, 0.3622], ["O", "2i", 0.4301, 0.0316, 0.2637], ["N", "2i", 0.2374, 0.5377, 0.8814]], "relaxed_in": "r²SCAN+rVV10", "before_relaxation": {"source": "a measured one from the Crystallography Open Database", "space_group": "P-1", "cell": {"a": 5.101, "b": 6.117, "c": 6.989, "alpha": 85.4, "beta": 82.2, "gamma": 85.18}, "sites": [["C", "2i", 0.0282, 0.1039, 0.48], ["C", "2i", 0.1092, 0.6907, 0.9913], ["C", "2i", 0.1283, 0.3443, 0.8923], ["C", "2i", 0.2786, 0.1611, 0.3571], ["H", "2i", 0.093, 0.7819, 0.4696], ["H", "2i", 0.1826, 0.8287, 0.9892], ["H", "2i", 0.2151, 0.2292, 0.8182], ["H", "2i", 0.475, 0.403, 0.271], ["O", "2i", 0.3199, 0.3719, 0.359], ["O", "2i", 0.4249, 0.0304, 0.2655], ["N", "2i", 0.2373, 0.5364, 0.8822]]}}, "notes_on_the_results": {"notes": ["DFT reaches this structure both by itself and after a learned potential has taken the relaxation's first steps. No distortion of lower symmetry was looked for, except any that an order of spins or orbitals brings, so the crystal may be unstable against one.", "Its volume ends 6% smaller than in the measured structure from which it began. The calculation leaves out thermal and zero-point expansion.", "The strongest bonds, judged by their lengths, form separate C₄H₄O₄ and C₄H₄N₂ groups, and the shortest contact between those is H–N at 1.63 Å. Between atoms other than H it is O–N at 2.66 Å.", "No moments survive from a start with parallel spins.", "The band gap is indirect, from a point near k = (0.44, 0.33, 0.47) to the zone-boundary point k = (0.5, 0, 0.5). The least direct gap lies at the zone-boundary point k = (0.5, 0, 0.5). Here k is in the reciprocal axes of the conventional cell."]}, "run_times": {"relaxation_and_ground_state": ["The learned potential PET-MAD, first guess at the structure, which DFT may not use (22 atoms): 20 s on 4 vCPUs (AMD EPYC).", "r²SCAN+rVV10 single point, 2 runs (22 atoms, 48 k-points, spin-polarised): 7 to 8 s each on 16 vCPUs (AMD EPYC).", "r²SCAN+rVV10 relaxation, 5 runs (22 atoms): from 7 s (48 k-points, 2 steps) to 18 s (48 k-points, 14 steps) on 16 vCPUs (AMD EPYC), summing to 59 s.", "r²SCAN+rVV10 single point with band energies, 2 runs (22 atoms, 48 k-points): 6 s (bands at 54 k-points) and 7 s (bands at 185 k-points) on 16 vCPUs (AMD EPYC).", "Together these used 25 vCPU-minutes."]}}